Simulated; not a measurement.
{"material": "amorphous SiO₂/largely crystalline HfO₂ with an oxide layer of 75% Zr and 25% Hg", "family": "dipole layers between amorphous silica and largely crystalline hafnia", "design": {"dopant": "Zr", "codopant": "Hg", "share": 25}, "added_cations_1e14_per_cm2": {"Hg": 1.81, "Zr": 5.44}, "method": "Learned potentials made this structure. NEP89 quenched the two films, and PET-MAD relaxed them, and then, with every mass set to 25 u, melted the middle of the stack at 5000 K, held it at 3200 K for 4.5 ps, cooled it to 1400 K in 9 ps and then to 100 K, and relaxed it. r²SCAN at 500 eV (PAW, Γ point, dipole correction) then relaxed it for up to 12 steps, towards 0.12 eV/Å. Atoms tagged 0 stayed where the potentials put them, and those tagged 2 moved as one body. The undoped stacks' and crystalline oxides' values were calculated beforehand in the DFT code, with the same PAW files. A threshold shift is the vacuum step of a blank, which is the same stack with a layer of HfO₂, less this stack's.", "check_against_measurements": "This method missed its check: for six elements, differences between mean shifts were 0.32 V off, where 0.25 was allowed and predicting no change gives 0.44. That supports a large change's direction, and not its size. The other quantities are unchecked. No measured shift was compared for Hg. No measured shift was compared for Zr.", "limits": "There is no silicon channel, gate metal or fixed charge, and the layer was put at the interface by hand. The potentials have no explicit long-range electrostatics. PET-MAD's energies favour large dipoles more than r²SCAN's do, so it probably exaggerates differences between layers. The slab's free faces can set its gap. The melt's height is fixed by an assumed volume for each oxide, which the added thickness mostly repeats.", "note": "This is one small glass. Its step scatters from glass to glass by 0.6 to 1.2 V, depending on the layer, so only the mean of many is a prediction. A state's shares are as the DFT code divides it among the atoms, and another division would give other shares.", "zero_of_the_shifts": "The blank only adds HfO₂ to HfO₂, which should shift nothing, yet its vacuum step lies 0.26 ± 0.05 V from that of the stack with no layer, for an unknown cause. So the zero of these shifts is unsure by about that much, and those from the blank were mostly more negative than the measured ones.", "threshold_shift_of_all_cells_V": {"mean": -0.465, "standard_error": 0.078, "cells": 104, "mean_from_the_stack_with_no_layer": -0.166}, "r2SCAN": {"vacuum_step_hafnia_less_silica_eV": -2.271, "slab_gap_eV": 2.056, "highest_filled_state_shares": {"O": 0.93, "Si": 0.01, "Hf": 0.01, "Zr": 0.02, "Hg": 0.04}, "lowest_empty_state_shares": {"O": 0.46, "Si": 0.01, "Hf": 0.02, "Zr": 0.04, "Hg": 0.47}, "threshold_shift_V": 0.343, "largest_force_left_eV_per_angstrom": 1.982, "dopants": {"Hg": {"effective_coordination_number": 2.96, "oxygen_bond_angstrom": 2.202, "share_of_its_oxygens_on_Si": 0.33, "share_of_its_oxygens_on_Hf": 0.5}, "Zr": {"effective_coordination_number": 5.23, "oxygen_bond_angstrom": 2.086, "share_of_its_oxygens_on_Si": 0.27, "share_of_its_oxygens_on_Hf": 0.65}}, "Si_O_Si_bridges": 44, "oxygens_on_one_Si": 8, "O_O_bonds": 0}, "structure_from_the_learned_potentials": {"cell_angstrom": [10.5, 10.5, 29.0], "elements": "O O O O Si O O Si Si Si O O Si O O O O Si Si O O O O O Si Si O Si O O O O O Si Si Si O Si Si Si Si O O O O O O Si O O O O O O O O O O Si Si Si O O Si O O Si O O O Si O O O O O Hf O O Hf O O O O Hf O O O O O O O Hf O Hf O Hf O O Hf O O Hf Hf Hf Hf O Hf Hf O O Hf O O Hf O O O O O O Hf Hf O Hf O O O O O Hf Hf Hf O O Hf O Hf O O Hf O O O Zr O O O O Zr O O O O Zr Zr O O O Zr Zr O Hg Hg O O", "tags": "1011010000011000100100010110010101111111100011011001010111101110100100012111122221221221111122111222111211122112121221212111211212122222122112221111111111111111111111", "positions_angstrom": [[0.689, 6.593, 12.744], [8.428, 9.501, 7.316], [1.202, 2.633, 9.524], [9.011, 5.045, 12.491], [6.46, 1.243, 5.839], [7.024, 6.509, 11.48], [7.334, 5.438, 5.556], [0.918, 10.482, 6.353], [5.293, 10.36, 8.084], [8.407, 6.592, 6.014], [3.147, 2.494, 5.922], [8.65, 8.221, 14.936], [7.392, 8.09, 11.211], [2.041, 4.934, 5.892], [6.105, 4.55, 7.806], [6.341, 0.931, 7.432], [5.148, 10.366, 9.665], [0.314, 2.493, 8.166], [7.405, 8.448, 8.011], [1.894, 10.182, 9.952], [0.814, 1.424, 7.076], [8.409, 8.034, 5.184], [5.873, 8.886, 7.622], [4.761, 5.38, 9.88], [0.693, 5.272, 6.76], [5.214, 10.31, 11.282], [5.636, 1.315, 11.81], [3.574, 0.929, 5.967], [9.287, 2.164, 8.559], [5.317, 2.784, 9.633], [3.861, 0.274, 7.443], [3.735, 10.102, 11.878], [2.281, 0.068, 5.455], [0.646, 9.505, 9.175], [3.68, 5.782, 11.057], [10.493, 5.379, 11.933], [3.668, 4.479, 12.017], [0.943, 6.473, 9.555], [9.081, 1.273, 9.904], [6.656, 3.842, 14.788], [2.169, 10.401, 11.553], [7.872, 6.982, 7.507], [10.147, 10.115, 5.405], [5.003, 0.852, 5.169], [8.745, 8.463, 11.962], [0.51, 8.014, 9.708], [0.218, 3.897, 7.425], [6.378, 2.377, 10.811], [1.861, 1.486, 11.816], [9.927, 5.966, 5.989], [1.153, 6.205, 7.988], [3.78, 7.125, 11.952], [7.592, 0.254, 5.179], [1.363, 9.358, 12.474], [3.555, 4.084, 7.933], [7.513, 1.365, 10.202], [2.309, 6.006, 10.22], [6.963, 3.743, 11.446], [0.846, 2.551, 11.139], [6.264, 4.364, 6.174], [7.421, 5.121, 12.243], [9.8, 10.345, 9.579], [10.271, 5.666, 10.322], [4.898, 4.13, 8.846], [9.832, 1.947, 11.172], [6.743, 2.852, 5.724], [3.355, 4.049, 6.307], [0.84, 3.953, 11.937], [0.94, 9.397, 7.557], [4.732, 4.597, 5.619], [8.635, 9.6, 5.706], [7.511, 8.396, 9.613], [4.465, 9.491, 22.015], [0.135, 3.207, 16.779], [0.366, 6.044, 18.109], [3.545, 3.93, 16.162], [9.619, 7.66, 18.536], [7.234, 0.745, 23.775], [1.936, 9.489, 21.809], [0.694, 2.491, 23.398], [7.234, 7.747, 23.787], [3.234, 5.991, 18.21], [7.234, 4.24, 23.781], [4.79, 4.245, 23.824], [9.59, 1.734, 15.133], [4.79, 7.739, 23.826], [4.469, 2.493, 22.01], [5.847, 4.3, 19.589], [8.521, 2.517, 18.364], [8.34, 4.324, 20.158], [2.964, 4.26, 20.263], [3.086, 0.652, 20.086], [5.939, 2.492, 23.404], [9.712, 9.491, 22.018], [2.057, 2.504, 16.288], [3.431, 0.839, 16.407], [6.948, 2.567, 19.637], [4.792, 0.744, 23.826], [7.185, 6.0, 21.826], [5.937, 9.491, 23.407], [8.38, 5.983, 18.139], [3.07, 7.776, 20.158], [9.596, 4.308, 18.254], [0.689, 5.992, 23.4], [1.786, 2.539, 19.808], [9.355, 0.498, 18.294], [8.353, 0.624, 20.13], [3.351, 7.741, 22.295], [5.933, 5.992, 23.407], [0.514, 4.071, 19.636], [2.901, 2.542, 18.221], [8.598, 7.743, 22.308], [0.574, 7.756, 19.957], [7.184, 9.493, 21.822], [6.993, 6.005, 19.649], [4.468, 5.994, 22.007], [10.046, 4.245, 23.828], [5.576, 2.395, 17.985], [1.987, 7.745, 23.773], [5.842, 0.821, 19.925], [9.714, 5.995, 22.014], [1.81, 5.922, 19.607], [1.624, 9.481, 19.609], [5.811, 7.755, 20.056], [3.354, 4.243, 22.292], [0.933, 8.409, 14.946], [0.903, 0.808, 15.876], [1.94, 2.494, 21.809], [8.68, 0.732, 16.454], [1.987, 4.238, 23.766], [6.844, 9.531, 19.732], [3.356, 0.742, 22.292], [8.602, 4.244, 22.307], [10.047, 0.743, 23.827], [9.716, 2.495, 22.014], [0.692, 9.489, 23.399], [0.589, 0.891, 19.426], [8.604, 0.743, 22.304], [1.987, 0.74, 23.763], [8.022, 2.967, 14.758], [2.059, 9.638, 16.066], [1.938, 5.998, 21.813], [10.045, 7.74, 23.831], [7.189, 2.497, 21.82], [3.464, 4.131, 13.981], [5.392, 9.534, 18.181], [0.236, 9.353, 17.971], [6.711, 5.074, 13.7], [3.419, 8.943, 14.83], [4.348, 0.84, 18.347], [9.556, 0.33, 13.789], [6.313, 4.417, 16.259], [3.038, 5.979, 14.417], [8.204, 9.295, 18.262], [9.917, 8.866, 13.558], [4.395, 7.722, 18.568], [5.728, 6.319, 17.985], [6.2, 9.114, 11.738], [8.387, 7.661, 20.187], [2.534, 7.64, 13.52], [4.836, 4.432, 17.616], [2.823, 9.205, 17.976], [5.392, 0.872, 14.864], [7.048, 9.448, 15.005], [5.296, 3.024, 14.278], [1.95, 2.933, 14.369]]}, "structure_after_r2SCAN": {"cell_angstrom": [10.5, 10.5, 29.0], "elements": "O O O O Si O O Si Si Si O O Si O O O O Si Si O O O O O Si Si O Si O O O O O Si Si Si O Si Si Si Si O O O O O O Si O O O O O O O O O O Si Si Si O O Si O O Si O O O Si O O O O O Hf O O Hf O O O O Hf O O O O O O O Hf O Hf O Hf O O Hf O O Hf Hf Hf Hf O Hf Hf O O Hf O O Hf O O O O O O Hf Hf O Hf O O O O O Hf Hf Hf O O Hf O Hf O O Hf O O O Zr O O O O Zr O O O O Zr Zr O O O Zr Zr O Hg Hg O O", "tags": "1011010000011000100100010110010101111111100011011001010111101110100100012111122221221221111122111222111211122112121221212111211212122222122112221111111111111111111111", "positions_angstrom": [[0.615, 6.518, 12.744], [8.428, 9.501, 7.316], [1.186, 2.606, 9.547], [8.944, 4.994, 12.517], [6.46, 1.243, 5.839], [6.946, 6.426, 11.54], [7.334, 5.438, 5.556], [0.918, 10.482, 6.353], [5.293, 10.36, 8.084], [8.407, 6.592, 6.014], [3.147, 2.494, 5.922], [8.431, 8.201, 14.834], [7.333, 7.998, 11.207], [2.041, 4.934, 5.892], [6.105, 4.55, 7.806], [6.341, 0.931, 7.432], [5.091, 10.314, 9.661], [0.314, 2.493, 8.166], [7.405, 8.448, 8.011], [1.929, 10.106, 9.942], [0.814, 1.424, 7.076], [8.409, 8.034, 5.184], [5.873, 8.886, 7.622], [4.756, 5.357, 9.903], [0.693, 5.272, 6.76], [5.204, 10.244, 11.248], [5.688, 1.233, 11.767], [3.574, 0.929, 5.967], [9.287, 2.164, 8.559], [5.276, 2.747, 9.611], [3.861, 0.274, 7.443], [3.727, 10.119, 11.935], [2.281, 0.068, 5.455], [0.658, 9.455, 9.163], [3.637, 5.694, 11.042], [10.422, 5.296, 11.916], [3.656, 4.398, 12.023], [0.911, 6.42, 9.556], [9.073, 1.221, 9.856], [6.601, 3.414, 14.642], [2.131, 10.325, 11.54], [7.872, 6.982, 7.507], [10.147, 10.115, 5.405], [5.003, 0.852, 5.169], [8.695, 8.361, 11.965], [0.513, 7.968, 9.726], [0.218, 3.897, 7.425], [6.387, 2.295, 10.713], [1.772, 1.391, 11.83], [9.927, 5.966, 5.989], [1.153, 6.205, 7.988], [3.72, 7.054, 11.924], [7.592, 0.254, 5.179], [1.348, 9.24, 12.439], [3.555, 4.084, 7.933], [7.491, 1.258, 10.108], [2.242, 5.868, 10.25], [7.021, 3.653, 11.31], [0.791, 2.489, 11.141], [6.264, 4.364, 6.174], [7.362, 4.991, 12.199], [9.823, 10.306, 9.576], [10.215, 5.62, 10.321], [4.898, 4.13, 8.846], [9.771, 1.905, 11.157], [6.743, 2.852, 5.724], [3.355, 4.049, 6.307], [0.779, 3.882, 11.978], [0.94, 9.397, 7.557], [4.732, 4.597, 5.619], [8.635, 9.6, 5.706], [7.476, 8.34, 9.626], [4.63, 9.144, 21.898], [0.16, 3.043, 16.538], [0.564, 5.706, 18.038], [3.556, 3.753, 16.111], [9.844, 7.305, 18.481], [7.398, 0.398, 23.657], [2.101, 9.142, 21.691], [0.858, 2.144, 23.28], [7.398, 7.4, 23.669], [3.408, 5.699, 18.112], [7.398, 3.893, 23.663], [4.955, 3.898, 23.706], [9.561, 1.518, 15.143], [4.955, 7.392, 23.708], [4.634, 2.146, 21.892], [6.022, 3.947, 19.476], [8.734, 2.179, 18.268], [8.499, 3.994, 20.019], [3.148, 3.911, 20.122], [3.284, 0.321, 19.961], [6.103, 2.145, 23.286], [9.877, 9.144, 21.9], [2.117, 2.317, 16.218], [3.432, 0.577, 16.267], [7.124, 2.206, 19.517], [4.956, 0.397, 23.708], [7.35, 5.653, 21.708], [6.102, 9.144, 23.289], [8.555, 5.687, 18.028], [3.254, 7.449, 20.014], [9.742, 4.01, 18.157], [0.853, 5.645, 23.282], [1.978, 2.188, 19.714], [9.58, 0.199, 18.127], [8.551, 0.282, 19.974], [3.515, 7.394, 22.177], [6.098, 5.645, 23.289], [0.699, 3.688, 19.473], [3.086, 2.184, 18.102], [8.762, 7.396, 22.191], [0.753, 7.434, 19.891], [7.348, 9.146, 21.704], [7.153, 5.662, 19.542], [4.632, 5.647, 21.889], [10.211, 3.898, 23.71], [5.719, 2.05, 17.882], [2.152, 7.398, 23.655], [6.001, 0.388, 19.721], [9.878, 5.648, 21.896], [2.002, 5.563, 19.527], [1.853, 9.141, 19.544], [5.966, 7.483, 19.861], [3.518, 3.896, 22.174], [0.968, 8.293, 14.912], [0.806, 0.6, 16.181], [2.105, 2.147, 21.691], [8.59, 0.425, 16.369], [2.152, 3.892, 23.648], [7.097, 9.182, 19.62], [3.52, 0.395, 22.174], [8.766, 3.897, 22.189], [10.212, 0.396, 23.709], [9.881, 2.148, 21.896], [0.857, 9.142, 23.281], [0.793, 0.532, 19.281], [8.769, 0.396, 22.186], [2.152, 0.393, 23.645], [7.982, 2.598, 14.558], [1.976, 9.445, 16.142], [2.102, 5.651, 21.696], [10.209, 7.393, 23.713], [7.354, 2.15, 21.702], [3.51, 3.982, 13.954], [5.756, 9.199, 17.724], [0.527, 8.962, 17.804], [6.566, 4.699, 13.602], [3.46, 8.968, 14.687], [4.503, 0.514, 18.196], [9.693, 0.195, 13.762], [6.326, 4.014, 16.109], [2.971, 5.845, 14.375], [8.511, 8.952, 18.162], [9.85, 8.763, 13.516], [4.57, 7.387, 18.398], [5.894, 5.959, 17.867], [6.142, 9.026, 11.75], [8.537, 7.332, 20.073], [2.467, 7.473, 13.422], [4.958, 4.092, 17.553], [3.104, 8.988, 17.898], [4.625, 0.414, 14.276], [6.925, 8.853, 16.046], [5.232, 2.558, 14.182], [2.106, 2.626, 14.298]]}, "run_times": ["melt and quench of 2 cells with the learned potential PET-MAD, 64 runs (166 atoms): 2,075 to 6,027 s each on 4 vCPUs (AMD EPYC, Intel Xeon).", "r²SCAN relaxation, 120 runs (166 atoms): 161 to 1,134 s each on 16 vCPUs (AMD EPYC, Intel Xeon).", "HSE06 single point, 3 runs (166 atoms): 475 to 554 s each on 16 vCPUs (AMD EPYC)."]}